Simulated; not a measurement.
{"formula": "HfZrO4", "space_group": "P-1", "property": "point defect", "of": {"defect": "Zr on Hf's site"}, "method": {"name": "r²SCAN supercell at one k-point, searched from several starting structures in PBEsol, relaxed in VASP, given its energies by single points in our DFT code, corrected for its size, and set against HSE06's band edges", "program": "VASP 6.6.1 for the supercells' structures, with our DFT code for their energies, our DFT code for the band edges and the permittivity, and pydefect 0.10.1 for the correction", "known_error": "This sort of defect wasn't checked systematically, but donors' levels deeper than 0.1 eV were 0.4 eV from measured ones on average, and anion vacancies' 0.6 eV; formation energies were 0.5 eV off for Schottky and Frenkel pairs, nearly all in halides, and a like calculation of neutral oxygen vacancies was 0.8 eV off. All those tests but the oxygen vacancies' had VASP's energies for the supercells, and not our DFT code's. The cells weren't relaxed again in our DFT code, which would usually change the energies only slightly."}, "notes": ["Charges from +2 to −2 were calculated, in a supercell of 72 atoms whose images lie 9.5 Å apart. There, at one mean-value k-point, away from Γ, VASP relaxed 45 defect structures with PBEsol, and then, with r²SCAN, the best at each charge that the defect held. A relaxation stops, often at its first step in the second functional, once it is predicted to gain under 4 meV more in the first or 8 meV in the second, and that gain is counted. One that runs out of steps may have up to 50 meV left. The size correction (after Kumagai and Oba) uses a static permittivity of 16 to 21 by axis.", "Where Zr has a partly filled d or f shell, its levels are less sure, since r²SCAN misplaces such a shell.", "O₂ is taken as no richer than at 1000 K and 1 bar, and all else is at 0 K.", "The remaining notes are on the crystal's structure and ground state.", "The gap in r²SCAN is typically 20 to 30% too narrow, by our tests."], "caution": "Some of these results are doubtful; see the notes after them.", "structure": {"cell": {"a": 5.134, "b": 5.204, "c": 5.313, "alpha": 89.89, "beta": 80.57, "gamma": 89.85}, "sites": [["Hf", "2i", 0.223, 0.4588, 0.2084], ["Zr", "2i", 0.2246, 0.0427, 0.7095], ["O", "2i", 0.0505, 0.7553, 0.9783], ["O", "2i", 0.052, 0.7404, 0.4781], ["O", "2i", 0.429, 0.1673, 0.3436], ["O", "2i", 0.4319, 0.3343, 0.8448]], "relaxed_in": "r²SCAN", "starting_structure": "an ordered model of a disordered alloy, made by putting other elements into a structure from the Materials Project or the Crystallography Open Database and relaxing it with the learned potential PET-OMat"}, "values": {"host_band_gap_eV": 5.38, "stable_charges": [0], "further_charges_may_be_stable": true, "transition_levels": [], "formation_energy_with_fermi_level_at_valence_band_top_eV": {"0": 0.0}, "formation_energy_with_fermi_level_in_mid_gap_eV": 0.0, "growth_for_these_energies": {"favours_the_defect": "most", "chemical_potentials_from_elements_at_0_K_eV": {"Zr": -0.4, "Hf": -0.57}, "in_equilibrium_with": ["solid ZrO₂ from the Materials Project"]}}, "ground_state": {"method": "r²SCAN", "program": "our DFT code", "energy_above_hull_meV_per_atom": 0, "magnetic_order": "none"}, "notes_on_the_results": {"notes": ["Aligned by the mean electrostatic potential, HSE06's valence-band top lies 0.69 eV below r²SCAN's, and its conduction-band bottom 0.40 eV above r²SCAN's, whose gap is 4.29 eV with the supercell's settings. These values leave out spin–orbit coupling, which hardly changes the ground state's gap. Unless it is said below, a deep level stays put while those edges move, so its depth changes by that edge's shift.", "The formation energies and levels are from single points in our DFT code with r²SCAN, at the same k-point, on the structures that VASP relaxed: the perfect cell's and the defect's at charges of +2, 0, −1 and −2, and also as the trapped hole distorts it. The elements' energies are our DFT code's too, as the chemical potentials are. The structures, the spins, the orbitals that decide which states count and the relaxation that follows a capture are VASP's. So are r²SCAN's own gap and band edges above.", "With r²SCAN, VASP also ran the states that are stable or nearly so in a larger supercell, of 144 atoms whose images lie 12.4 Å apart, but at a charge of −2, a carrier that was held in the first cell didn't stay localised there. So they all keep the first cell's energies, of which that state's is less sure than usual.", "At a charge of 0, it has 7 O at 2.05 to 2.26 Å, where Hf had 7 O at 2.04 to 2.25 Å. At a charge of −1, with one unpaired electron and 61% of the atoms' spin on seven Zr, it has 7 O at 2.05 to 2.27 Å, where Hf had 7 O at 2.04 to 2.25 Å. At a charge of +2, it has 7 O at 2.05 to 2.29 Å, where Hf had 7 O at 2.04 to 2.25 Å, and one O atom has moved 1.0 Å off its site.", "The following capture's numbers are only for information, and aren't settled, since the energy of one of its two charges isn't. At a charge of +1 the defect can capture an electron from the conduction-band bottom, which frees 4.98 eV. The atoms then move, by 2.1 amu^½ Å in mass-weighted distance, and give 0.82 eV to phonons, so the emission peaks at 4.15 eV. Of that relaxation, 0.28 eV is the correction for the cell's size, mostly for the ions' polarisation beyond it. The motion and its forces are only those within the cell. By the forces that set off that motion, the phonons' mean energy is 52 meV, and so the Huang–Rhys factor is 16. That makes the band 0.49 eV wide at half its height in the cold, and 0.56 eV at 300 K. The two states' parabolas cross 5.2 eV up, which is the classical barrier to capture without light. Any error in HSE06's gap passes into these energies. This capture is at the level (+1/0), 0.40 eV above the valence-band top and 4.98 eV below the conduction-band bottom. That isn't among the levels above, since the state at a charge of +1 misses being stable by 0.07 eV where it comes nearest. In that state the hole traps itself. 58% of its orbital is on one O, with 17% in all on two more O nearby. The first O's bond to Hf, of 2.05 Å, lengthens by 0.06 Å, and its 2 bonds to Zr, of 2.06 to 2.16 Å, lengthen by 0.11 Å.", "At a charge of −1, but for the move of the conduction-band bottom to HSE06's, electrons are bound hardly more deeply than in the perfect crystal, if at all, and may lie on the host. So that charge isn't counted. At a charge of +2, but for the move of the valence-band top to HSE06's, holes are bound hardly more deeply than in the perfect crystal, if at all, and may lie on the host. So that charge isn't counted. Whether a charge more positive than 0 is stable isn't known, since that turns on an energy that this method can't give. Whether a charge more negative than 0 is stable isn't known, since that turns on an energy that this method can't give.", "These numbers aren't settled, and are only for information. With the Fermi level at the valence-band top, the formation energy came out at −0.95 eV at a charge of +2, −0.40 eV at +1, 5.23 eV at −1 and 10.67 eV at −2. Counted from the valence-band top, the runs put the level (+2/0) at 0.47 eV and the level (0/−1) at 5.23 eV.", "An electron that might trap itself beside it wasn't sought. This Zr has no valence electron left to give once the defect's charge is 0, so at +2 the further holes are on the host's atoms, some of which may have formed a new bond. Only the nearest neighbours are listed, so longer bonds may be left out. HSE06 often makes so wide a gap too narrow, by a few tenths of an eV or, in the widest, by over 2 eV, so levels may lie further from one edge or both than is given, and one just inside the true gap may be missed. The edges' error also passes into the formation energies of charged states, and of those with a shallow or localised carrier."]}, "run_times": {"this_property": ["Our DFT code, r²SCAN single point, 7 runs: from 6 s (12 atoms, 72 k-points) to 63 s (72 atoms, 1 k-point, spin-polarised, charged cell) on 4 vCPUs, summing to 5.0 min.", "Our DFT code, HSE06 single point with band energies (12 atoms, 48 k-points, bands at 5 k-points): 41 s on 16 vCPUs (AMD EPYC).", "Our DFT code, r²SCAN single point with band energies, 2 runs (12 atoms, 160 k-points): 9 s (bands at 4 k-points) and 31 s (bands at 16 k-points) on 4 vCPUs.", "Our DFT code, r²SCAN DFPT Γ-point phonons, permittivity and Born charges with their ground state (12 atoms, 72 k-points, further k-points of its own for the field's response): 25 s on 16 vCPUs (AMD EPYC).", "pydefect, finite-size charge corrections, 57 runs: 2 to 5 s each on 4 vCPUs, summing to 2.2 min.", "Its runs, timed or not, include those on the perfect crystal, and any on an element, but not those behind its hull of competing phases."]}}